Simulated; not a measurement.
{"formula": "IrPtAl2", "space_group": "P4/mmm", "property": "magnetic moments under pressure", "method": {"name": "r²SCAN, from cells of slightly less and more volume with the shape and atoms relaxed, at 0 K", "program": "dft", "known_error": "In our tests of r²SCAN on three strongly magnetic metals, the net moment's fall with pressure was within 12% of the measured one in two of them, but three times too small in YFe₂, and in 29 crystals whose d ln m/d ln V was 1 or more, another meta-GGA found no magnetic order in half, and typically differed by a factor of two in the rest."}, "notes": ["The values leave out spin–orbit coupling."], "caution": "Some of these results are doubtful; see the notes after them.", "structure": {"cell": {"a": 3.107, "c": 5.771}, "sites": [["Pt", "1a", 0, 0, 0], ["Ir", "1b", 0, 0, 0.5], ["Al", "2h", 0.5, 0.5, 0.2531]], "relaxed_in": "r²SCAN", "starting_structure": "a guess, made by putting other elements into a structure that a learned potential had relaxed, and scaling its cell"}, "values": {"log_moment_slope_with_log_volume": 4.22, "hydrostatic_bulk_modulus_GPa": 223}, "ground_state": {"method": "r²SCAN", "program": "dft", "energy_above_hull_meV_per_atom": 89, "magnetic_order": "antiferromagnetic", "kind_of_order_is_decided_in_this_method": false}, "notes_on_the_results": {"notes": ["With 2% less and more volume (steps of 0.02 in ln V), and the shape and atoms relaxed, in the same magnetic order, the pressure changes by +4.66 and −4.26 GPa, which is a bulk modulus of 223 GPa. Each 1% of volume changes a by 0.36% and c by 0.27%.", "The integral of the spin density's size, which is 0.06 μB per atom, changes by −8.54% when squeezed and by +8.36% when stretched, so d ln m/d ln V is 4.22.", "Its elastic constants didn't settle whether the structure is mechanically stable, and these results are for it with its symmetry kept.", "The remaining notes are on the crystal's structure and ground state.", "The magnetic order is undecided, since the lowest states are too close to rank with confidence. DFT often gives a metal weak moments that the real one lacks, so this one's may not be real."]}, "run_times": {"this_property": ["r²SCAN relaxation in a fixed cell, 7 runs (8 atoms, 726 k-points, spin-polarised): from 9 s (1 step) to 20 s (3 steps) on 16 vCPUs, summing to 99 s."]}}